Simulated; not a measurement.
{"formula": "Y4Ru2Au", "space_group": "R-3m", "property": "Mössbauer parameters", "of": {"nucleus": "197Au"}, "method": {"name": "r²SCAN", "program": "dft", "known_error": "Those of linear gold(I) were 11 to 38% too small, and those of square-planar gold(III) up to 1.9 mm/s off, most of all where the measured one is near zero."}, "notes": ["Spin–orbit coupling is left out, which can move the gradients at and beside Au. In our tests it moved some heavy elements' by next to nothing, and Bi's in Bi₂Se₃ by over half.", "The line was fitted to shifts from −1.47 to +2.45 mm/s, so one outside that range may be further off."], "structure": {"cell": {"a": 4.866, "c": 23.533}, "sites": [["Y", "6c", 0, 0, 0.1289], ["Y", "6c", 0, 0, 0.3799], ["Ru", "6c", 0, 0, 0.252], ["Au", "3a", 0, 0, 0]], "relaxed_in": "r²SCAN", "starting_structure": "a calculated one from the Alexandria database"}, "values": {"sites": {"Au": {"isomer_shift_mm_per_s": null, "quadrupole_splitting_mm_per_s": 0.09, "Vzz_1e21_V_per_m2": 0.85, "asymmetry": 0, "Vzz_axis": "along c (towards a neighbouring Y)"}}}, "ground_state": {"method": "r²SCAN", "program": "dft", "energy_above_hull_meV_per_atom": 69, "magnetic_order": "none"}, "notes_on_the_results": {"notes": ["The parameters are for atoms at rest. Velocities are for the γ ray of 77.3 keV. The splitting has the sign of eQVzz, for the ground level's tabulated quadrupole moment Q of +547 mb (Stone, IAEA, INDC(NDS)-0833, 2021).", "At Au the isomer shift comes out as +5.75 mm/s.", "At Au, a coarser mesh of k-points changes the quadrupole splitting by 0.01 mm/s.", "By Löwdin's projections in the DFT code, Au's d orbitals hold 9.56 electrons, and dxy + dx²−y² − (dxz + dyz)/2 − dz² is 0.00, with z along the axis of Vzz. These counts move charge from anions to cations, so they compare only between sites with like neighbours, and to about 0.03 electron. A positive imbalance makes Vzz more positive, but uneven p orbitals, which aren't counted, often outweigh it.", "The isomer shift is against a source in Pt, from the density at the nucleus by a straight line that is fitted to the measured shifts of 12 sites. It misses those by nearly a fifth of their range, so the shift isn't given as a value."]}, "run_times": {"this_property": ["r²SCAN single point with electric field gradients (7 atoms, 2,916 k-points): 66 s on 4 vCPUs (Intel Xeon).", "r²SCAN single point with electric field gradients on a coarser k-mesh as a check (7 atoms, 1,323 k-points): 41 s on 4 vCPUs (Intel Xeon).", "r²SCAN single point (7 atoms, 500 k-points): 18 s on 4 vCPUs (AMD EPYC).", "Together these used 8.3 vCPU-minutes."]}}